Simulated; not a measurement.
{"property": "how strain changes a point defect's energies", "host": "hcp Ru", "formula": "Ru", "defect": "Mo on a site of Ru", "symbol": "Mo_Ru", "method": "Plane-wave PAW DFT, in a supercell of 96 sites with 6×6×6 k-points, Methfessel–Paxton smearing of 0.2 eV and the defect's own symmetry, at 0 K and without vibrations, dispersion or spin–orbit coupling. It started on that site and was rattled and relaxed, and no other site was searched. PBEsol relaxed the atoms to 0.005 eV/Å without strain, and to 0.01 at each strain of the series. r²SCAN and RPBE each moved the atoms again, without strain. Each method has its own lattice and elastic constants, and its cutoff's middle is 390 eV in PBEsol, 450 eV in r²SCAN and 390 eV in RPBE. Each relaxed cell was searched for lower electronic states of that symmetry. A strained one starts from the unstrained structure and magnetic order, so another form may come lower under strain. Dipoles come from the stress less the perfect supercell's, averaged over the defect's own symmetry.", "known_error": "On about 4×4×4 k-points the main method (PBEsol, or RPBE in Fe, Co and Ni) missed 63 measured volumes of solutes and vacancies in elemental metals by just over 25% of their mean size on average, with every clear sign right, which narrowly fails a mark that was set beforehand. It was worst in iron and for both vacancies that were checked, whose contractions came out about twice the measured ones. No compound was checked. The series' departures from straight lines depend on the k-mesh, and are unsure.", "definitions": "Strain and stress are positive in tension. The conventional cell's a lies along x and its b in the plane of x and y, and tensors are listed as xx, yy, zz, yz, xz and xy. The elastic dipole is minus the formation energy's slope in the strain, with the atoms' chemical potentials fixed. The relaxation volume is that energy's slope in the pressure, where 1 Å³ is 6.24 meV/GPa. It's the crystal's change of volume at a fixed number of sites. An atom's listed neighbours are only its nearest, and may leave out bonds that are over about a tenth longer. Under biaxial strain the crystal is a film on the named plane with a free face, and under uniaxial stress a bar along the named direction with free sides, both by linear elasticity.", "notes": ["In this host the slopes under biaxial strain or uniaxial stress may depend on the k-mesh. In three of eight repeats on a finer k-mesh in non-cubic metals, a single defect's slope under biaxial strain or uniaxial stress moved by 12 to 17%, while its volume held."], "host_crystal": {"space_group": "P6_3/mmc", "a_b_c_Å": {"PBEsol": [2.691, 2.691, 4.247], "r²SCAN": [2.704, 2.704, 4.262], "RPBE": [2.734, 2.734, 4.312]}, "volume_per_atom_Å3": {"PBEsol": 13.32, "r²SCAN": 13.49, "RPBE": 13.96}, "bulk_modulus_GPa": {"PBEsol": 347, "r²SCAN": 338, "RPBE": 296}, "elastic_constants_in_PBEsol_GPa": {"C11": 630, "C12": 203, "C13": 189, "C33": 711, "C44": 209, "C66": 214}}, "structure_in_PBEsol": {"point_group_within_0.04_Å": "-6m2", "in_words": "One Mo has 12 Ru at 2.64 to 2.71 Å, and lies on a site of Ru, which in the perfect crystal has 12 neighbours at a mean 2.66 Å.", "nearest_atoms_Å": ["Mo 0.00 0.00 0.00", "Ru 1.35 -0.78 2.13", "Ru 1.35 -0.78 -2.13", "Ru 0.00 1.56 2.13", "Ru -1.35 -0.78 2.13", "Ru 0.00 1.56 -2.13", "Ru -1.35 -0.78 -2.13", "Ru -1.36 2.34 0.00", "Ru -2.71 0.01 0.00", "Ru 1.35 -2.35 0.00", "Ru 2.71 0.01 0.00", "Ru -1.35 -2.35 0.00", "Ru 1.36 2.34 0.00"]}, "Bader_charges_and_volumes_in_PBEsol": "Mo +0.77 e and 12.3 Å³", "elastic_dipole_eV": {"PBEsol": [3.8, 3.8, 4.5, 0.0, 0.0, 0.0], "r²SCAN": [3.8, 3.8, 4.7, 0.0, 0.0, 0.0], "RPBE": [3.3, 3.3, 3.9, 0.0, 0.0, 0.0]}, "relaxation_volume_Å3": {"PBEsol": 1.8, "r²SCAN": 1.9, "RPBE": 1.9}, "slopes_of_the_formation_energy": {"meV_per_%_of_biaxial_strain": {"(0 0 1)": {"PBEsol": -51, "r²SCAN": -52, "RPBE": -45}}, "meV_per_%_of_strain_under_uniaxial_stress": {"[1 0 0]": {"PBEsol": -19, "r²SCAN": -19, "RPBE": -17}}}, "agreement_of_the_methods": "Each of the defect's volumes and slopes has 3 methods. Of the 3 that aren't close to zero, they agree on every sign, and their range is a median 12% of the largest size.", "series_in_PBEsol": {"hydrostatic_pressure": {"volume_change_%": [-1.5, 0.0, 1.5], "pressure_GPa": [5.41, 0.0, -5.01], "defect": {"change_in_formation_energy_meV": [61, 0, -59], "mean_distance_from_Mo_to_its_12_nearest_Ru_Å": [2.659, 2.673, 2.686]}}, "biaxial_strain_on_(0 0 1)": {"strain_%": [-2.0, -1.0, 0.0, 1.0, 2.0], "stress_GPa": [-16.55, -7.79, 0.0, 6.87, 12.88], "volume_change_per_unit_strain": 1.47, "defect": {"change_in_formation_energy_meV": [111, 53, 0, -50, -100], "mean_distance_from_Mo_to_its_12_nearest_Ru_Å": [2.646, 2.659, 2.673, 2.686, 2.7]}}, "uniaxial_stress_along_[1 0 0]": {"strain_%": [-1.0, 0.0, 1.0], "stress_GPa": [-5.65, 0.0, 5.15], "volume_change_per_unit_strain": 0.54, "defect": {"change_in_formation_energy_meV": [19, 0, -19], "mean_distance_from_Mo_to_its_12_nearest_Ru_Å": [2.668, 2.673, 2.678]}}}, "run_times": ["PBEsol relaxation, in the DFT code (96 atoms): 22 s on 32 vCPUs (AMD EPYC).", "PBEsol relaxation and search for lower states of the perfect supercell, in the DFT code (96 atoms): 78 s on 32 vCPUs (AMD EPYC).", "PBEsol relaxation and search for lower states, in the DFT code (96 atoms): 248 s on 32 vCPUs (AMD EPYC).", "PBEsol relaxations and searches for lower states under strain of the perfect supercell, in the DFT code, 3 runs (96 atoms): 152 to 347 s each on 32 vCPUs (AMD EPYC).", "PBEsol relaxations and searches for lower states under strain, in the DFT code, 3 runs (96 atoms): 501 to 926 s each on 32 vCPUs (AMD EPYC).", "r²SCAN relaxation and search for lower states of the perfect supercell, in the DFT code (96 atoms): 107 s on 32 vCPUs (AMD EPYC).", "r²SCAN relaxation and search for lower states, in the DFT code (96 atoms): 457 s on 32 vCPUs (AMD EPYC).", "RPBE relaxation and search for lower states of the perfect supercell, in the DFT code (96 atoms): 71 s on 32 vCPUs (AMD EPYC).", "RPBE relaxation and search for lower states, in the DFT code (96 atoms): 273 s on 32 vCPUs (AMD EPYC)."]}